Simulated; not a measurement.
{"material": "amorphous Sn₀.₆Al₀.₄O₁.₈ on GaN", "family": "amorphous insulators on GaN and silicon carbide", "design": {"channel": "GaN", "host": "Sn", "guest": "Al", "share": 0.4, "nitrogen": 0}, "what": "one periodic stack of amorphous Sn₀.₆Al₀.₄O₁.₈ and GaN(0001), with two interfaces", "formula": "Al18Ga120Sn27H18N120O90", "method": "Quenched from the melt with the learned potential PET-MAD, and partly relaxed in r²SCAN with the channel's inner planes held. The barriers use this stack's line-up, HSE06 edges for the channel, and dielectric-dependent PBE0 edges for the vibrating glass. The channel is two mirrored halves, whose backs are capped with hydrogen and face each other across a gap.", "check_against_measurements": {"summary": "Barriers for holes were compared with 18 photoemission values from three groups, mostly of simple oxides on GaN. A change of insulator within one group's values was 0.63 eV off, against 1.03 eV for predicting no change, but among the metal oxides alone it was hardly better than predicting no change. Barriers for electrons failed the same check (1.6 eV off, no better than no change), and oxynitrides, the interface's own dipole and the other properties are unchecked.", "properties": {"barrier for holes": {"bar": "missed, with an error in a change of 0.63 eV, where 0.5 was allowed and predicting no change gives 1.03", "least_change_taken_as_resolved": "0.65 eV"}}, "failed": {"barrier for electrons": "an error in a change of 1.63 eV, against a bar of 0.50 and 1.60 for predicting no change"}}, "known_limit": "Against 12 measured cases on GaN and SiC, ten of this method's conduction edges were within about 0.8 eV, as often high as low. MgO's was about 3 eV too low, and that of an oxide of Al and Ti 1.5 eV too high. So a change in the barrier for electrons between insulators was no better than predicting none.", "caveats": ["By our own rule, a cell is partly crystallised if its cations' strongest Bragg peak is over half a perfect crystal's. Glassy ones have 0.15 to 0.4 of it, and some lie between.", "The hybrid's gaps of these glasses can miss those of real films by about 2 eV either way. Silica's is 9.9 eV against a measured 8.9 (Afanas'ev and Stesmans, 2000), and MgO's barriers on GaN are 2.3 eV for holes and 0.1 for electrons, against a measured 1.2 and 2.8 (Supardan and colleagues, 2019)."], "quench_ps": 13.8, "partly_crystallised": false, "strongest_bragg_peak_of_the_cations": 0.226, "barriers_ev": {"electrons": -0.907, "holes": 1.714}, "r2scan_gap_at_one_k_point_ev": 1.404, "largest_force_left_ev_angstrom": 0.06, "structure_from_learned_potential": {"lattice_angstrom": [[9.567, 5.524, 0.0], [-9.567, 5.524, 0.0], [0.0, 0.0, 46.641]], "sites_fractional": [["Ga", 0.9956, 0.4987, 0.6034], ["Ga", 0.1597, 0.8348, 0.6021], ["Ga", 0.9953, 0.0047, 0.6018], ["Ga", 0.1659, 0.3365, 0.6012], ["Ga", 0.3307, 0.668, 0.6016], ["Ga", 0.331, 0.1683, 0.6], ["Ga", 0.4964, 0.5008, 0.6021], ["Ga", 0.6614, 0.8351, 0.6009], ["Ga", 0.4976, 0.0045, 0.5995], ["Ga", 0.6621, 0.3334, 0.6], ["Ga", 0.8293, 0.6667, 0.6008], ["Ga", 0.8282, 0.1701, 0.6021], ["N", 0.1613, 0.6674, 0.589], ["N", 0.3273, 0.9991, 0.5874], ["N", 0.1637, 0.1686, 0.5878], ["N", 0.331, 0.5031, 0.5875], ["N", 0.4932, 0.8348, 0.5871], ["N", 0.4968, 0.3345, 0.5868], ["N", 0.6635, 0.6671, 0.5878], ["N", 0.8292, 0.0033, 0.5878], ["N", 0.6617, 0.1687, 0.5861], ["N", 0.8318, 0.4999, 0.5881], ["N", 0.9945, 0.8366, 0.5879], ["N", 0.9987, 0.3363, 0.5879], ["Ga", 0.1658, 0.6665, 0.5467], ["Ga", 0.3324, 0.9996, 0.5458], ["Ga", 0.166, 0.1669, 0.546], ["Ga", 0.3333, 0.5004, 0.5461], ["Ga", 0.499, 0.8332, 0.5458], ["Ga", 0.4997, 0.3337, 0.5456], ["Ga", 0.6662, 0.6664, 0.5462], ["Ga", 0.8329, 0.0007, 0.5462], ["Ga", 0.6665, 0.167, 0.5453], ["Ga", 0.8338, 0.4999, 0.5461], ["Ga", 0.9995, 0.8341, 0.5462], ["Ga", 0.9997, 0.334, 0.5464], ["N", 0.0, 0.5, 0.5322], ["N", 0.1667, 0.8333, 0.5322], ["N", 0.0, 0.0, 0.5322], ["N", 0.1667, 0.3333, 0.5322], ["N", 0.3333, 0.6667, 0.5322], ["N", 0.3333, 0.1667, 0.5322], ["N", 0.5, 0.5, 0.5322], ["N", 0.6667, 0.8333, 0.5322], ["N", 0.5, 0.0, 0.5322], ["N", 0.6667, 0.3333, 0.5322], ["N", 0.8333, 0.6667, 0.5322], ["N", 0.8333, 0.1667, 0.5322], ["Ga", 0.0, 0.5, 0.4902], ["Ga", 0.1667, 0.8333, 0.4902], ["Ga", 0.0, 0.0, 0.4902], ["Ga", 0.1667, 0.3333, 0.4902], ["Ga", 0.3333, 0.6667, 0.4902], ["Ga", 0.3333, 0.1667, 0.4902], ["Ga", 0.5, 0.5, 0.4902], ["Ga", 0.6667, 0.8333, 0.4902], ["Ga", 0.5, 0.0, 0.4902], ["Ga", 0.6667, 0.3333, 0.4902], ["Ga", 0.8333, 0.6667, 0.4902], ["Ga", 0.8333, 0.1667, 0.4902], ["N", 0.1667, 0.6667, 0.4765], ["N", 0.3333, 1.0, 0.4765], ["N", 0.1667, 0.1667, 0.4765], ["N", 0.3333, 0.5, 0.4765], ["N", 0.5, 0.8333, 0.4765], ["N", 0.5, 0.3333, 0.4765], ["N", 0.6667, 0.6667, 0.4765], ["N", 0.8333, 1.0, 0.4765], ["N", 0.6667, 0.1667, 0.4765], ["N", 0.8333, 0.5, 0.4765], ["N", 0.0, 0.8333, 0.4765], ["N", 1.0, 0.3333, 0.4765], ["Ga", 0.1667, 0.6667, 0.4345], ["Ga", 0.3333, 1.0, 0.4345], ["Ga", 0.1667, 0.1667, 0.4345], ["Ga", 0.3333, 0.5, 0.4345], ["Ga", 0.5, 0.8333, 0.4345], ["Ga", 0.5, 0.3333, 0.4345], ["Ga", 0.6667, 0.6667, 0.4345], ["Ga", 0.8333, 1.0, 0.4345], ["Ga", 0.6667, 0.1667, 0.4345], ["Ga", 0.8333, 0.5, 0.4345], ["Ga", 0.0, 0.8333, 0.4345], ["Ga", 1.0, 0.3333, 0.4345], ["N", 0.0, 0.5, 0.4208], ["N", 0.1667, 0.8333, 0.4208], ["N", 0.0, 0.0, 0.4208], ["N", 0.1667, 0.3333, 0.4208], ["N", 0.3333, 0.6667, 0.4208], ["N", 0.3333, 0.1667, 0.4208], ["N", 0.5, 0.5, 0.4208], ["N", 0.6667, 0.8333, 0.4208], ["N", 0.5, 0.0, 0.4208], ["N", 0.6667, 0.3333, 0.4208], ["N", 0.8333, 0.6667, 0.4208], ["N", 0.8333, 0.1667, 0.4208], ["Ga", 0.0, 0.5, 0.3788], ["Ga", 0.1667, 0.8333, 0.3788], ["Ga", 0.0, 0.0, 0.3788], ["Ga", 0.1667, 0.3333, 0.3788], ["Ga", 0.3333, 0.6667, 0.3788], ["Ga", 0.3333, 0.1667, 0.3788], ["Ga", 0.5, 0.5, 0.3788], ["Ga", 0.6667, 0.8333, 0.3788], ["Ga", 0.5, 0.0, 0.3788], ["Ga", 0.6667, 0.3333, 0.3788], ["Ga", 0.8333, 0.6667, 0.3788], ["Ga", 0.8333, 0.1667, 0.3788], ["N", 0.1667, 0.6667, 0.3651], ["N", 0.3333, 1.0, 0.3651], ["N", 0.1667, 0.1667, 0.3651], ["N", 0.3333, 0.5, 0.3651], ["N", 0.5, 0.8333, 0.3651], ["N", 0.5, 0.3333, 0.3651], ["N", 0.6667, 0.6667, 0.3651], ["N", 0.8333, 1.0, 0.3651], ["N", 0.6667, 0.1667, 0.3651], ["N", 0.8333, 0.5, 0.3651], ["N", 0.0, 0.8333, 0.3651], ["N", 1.0, 0.3333, 0.3651], ["H", 0.3333, 1.0, 0.3432], ["H", 0.1667, 0.1667, 0.3432], ["H", 0.3333, 0.5, 0.3432], ["H", 0.5, 0.8333, 0.3432], ["H", 0.6667, 0.6667, 0.3432], ["H", 0.6667, 0.1667, 0.3432], ["H", 0.8333, 0.5, 0.3432], ["H", 0.0, 0.8333, 0.3432], ["H", 1.0, 0.3333, 0.3432], ["Ga", 0.0033, 0.4987, 0.9985], ["Ga", 0.1703, 0.8324, 0.0008], ["Ga", 0.0015, 0.9961, 0.0003], ["Ga", 0.1664, 0.3285, 0.9986], ["Ga", 0.3376, 0.6642, 0.0014], ["Ga", 0.3337, 0.1691, 0.0026], ["Ga", 0.5061, 0.5069, 0.9971], ["Ga", 0.6675, 0.836, 0.9992], ["Ga", 0.5028, 0.0013, 0.002], ["Ga", 0.6659, 0.3337, 0.997], ["Ga", 0.8369, 0.6699, 0.9971], ["Ga", 0.8386, 0.1705, 0.9999], ["N", 0.1688, 0.6638, 0.0138], ["N", 0.3356, 0.001, 0.0144], ["N", 0.1655, 0.1656, 0.0145], ["N", 0.3329, 0.4941, 0.0131], ["N", 0.5012, 0.8337, 0.0146], ["N", 0.5024, 0.3389, 0.0134], ["N", 0.6725, 0.6725, 0.0131], ["N", 0.8355, 0.0014, 0.013], ["N", 0.6718, 0.17, 0.014], ["N", 0.8352, 0.4998, 0.0113], ["N", 0.0029, 0.8312, 0.0142], ["N", 0.0038, 0.3339, 0.0135], ["Ga", 0.1666, 0.6658, 0.0554], ["Ga", 0.3334, 0.9998, 0.056], ["Ga", 0.1661, 0.1668, 0.0558], ["Ga", 0.3335, 0.4981, 0.0549], ["Ga", 0.5005, 0.8334, 0.056], ["Ga", 0.5015, 0.3354, 0.055], ["Ga", 0.6676, 0.6673, 0.0547], ["Ga", 0.8334, 1.0, 0.0551], ["Ga", 0.6681, 0.1683, 0.0554], ["Ga", 0.8334, 0.5002, 0.054], ["Ga", 0.9997, 0.8323, 0.0554], ["Ga", 0.0008, 0.3336, 0.0552], ["N", 0.0, 0.5, 0.0694], ["N", 0.1667, 0.8333, 0.0694], ["N", 0.0, 0.0, 0.0694], ["N", 0.1667, 0.3333, 0.0694], ["N", 0.3333, 0.6667, 0.0694], ["N", 0.3333, 0.1667, 0.0694], ["N", 0.5, 0.5, 0.0694], ["N", 0.6667, 0.8333, 0.0694], ["N", 0.5, 0.0, 0.0694], ["N", 0.6667, 0.3333, 0.0694], ["N", 0.8333, 0.6667, 0.0694], ["N", 0.8333, 0.1667, 0.0694], ["Ga", 0.0, 0.5, 0.1114], ["Ga", 0.1667, 0.8333, 0.1114], ["Ga", 0.0, 0.0, 0.1114], ["Ga", 0.1667, 0.3333, 0.1114], ["Ga", 0.3333, 0.6667, 0.1114], ["Ga", 0.3333, 0.1667, 0.1114], ["Ga", 0.5, 0.5, 0.1114], ["Ga", 0.6667, 0.8333, 0.1114], ["Ga", 0.5, 0.0, 0.1114], ["Ga", 0.6667, 0.3333, 0.1114], ["Ga", 0.8333, 0.6667, 0.1114], ["Ga", 0.8333, 0.1667, 0.1114], ["N", 0.1667, 0.6667, 0.1251], ["N", 0.3333, 1.0, 0.1251], ["N", 0.1667, 0.1667, 0.1251], ["N", 0.3333, 0.5, 0.1251], ["N", 0.5, 0.8333, 0.1251], ["N", 0.5, 0.3333, 0.1251], ["N", 0.6667, 0.6667, 0.1251], ["N", 0.8333, 1.0, 0.1251], ["N", 0.6667, 0.1667, 0.1251], ["N", 0.8333, 0.5, 0.1251], ["N", 0.0, 0.8333, 0.1251], ["N", 1.0, 0.3333, 0.1251], ["Ga", 0.1667, 0.6667, 0.1671], ["Ga", 0.3333, 1.0, 0.1671], ["Ga", 0.1667, 0.1667, 0.1671], ["Ga", 0.3333, 0.5, 0.1671], ["Ga", 0.5, 0.8333, 0.1671], ["Ga", 0.5, 0.3333, 0.1671], ["Ga", 0.6667, 0.6667, 0.1671], ["Ga", 0.8333, 1.0, 0.1671], ["Ga", 0.6667, 0.1667, 0.1671], ["Ga", 0.8333, 0.5, 0.1671], ["Ga", 0.0, 0.8333, 0.1671], ["Ga", 1.0, 0.3333, 0.1671], ["N", 0.0, 0.5, 0.1808], ["N", 0.1667, 0.8333, 0.1808], ["N", 0.0, 0.0, 0.1808], ["N", 0.1667, 0.3333, 0.1808], ["N", 0.3333, 0.6667, 0.1808], ["N", 0.3333, 0.1667, 0.1808], ["N", 0.5, 0.5, 0.1808], ["N", 0.6667, 0.8333, 0.1808], ["N", 0.5, 0.0, 0.1808], ["N", 0.6667, 0.3333, 0.1808], ["N", 0.8333, 0.6667, 0.1808], ["N", 0.8333, 0.1667, 0.1808], ["Ga", 0.0, 0.5, 0.2227], ["Ga", 0.1667, 0.8333, 0.2227], ["Ga", 0.0, 0.0, 0.2227], ["Ga", 0.1667, 0.3333, 0.2227], ["Ga", 0.3333, 0.6667, 0.2227], ["Ga", 0.3333, 0.1667, 0.2227], ["Ga", 0.5, 0.5, 0.2227], ["Ga", 0.6667, 0.8333, 0.2227], ["Ga", 0.5, 0.0, 0.2227], ["Ga", 0.6667, 0.3333, 0.2227], ["Ga", 0.8333, 0.6667, 0.2227], ["Ga", 0.8333, 0.1667, 0.2227], ["N", 0.1667, 0.6667, 0.2365], ["N", 0.3333, 1.0, 0.2365], ["N", 0.1667, 0.1667, 0.2365], ["N", 0.3333, 0.5, 0.2365], ["N", 0.5, 0.8333, 0.2365], ["N", 0.5, 0.3333, 0.2365], ["N", 0.6667, 0.6667, 0.2365], ["N", 0.8333, 1.0, 0.2365], ["N", 0.6667, 0.1667, 0.2365], ["N", 0.8333, 0.5, 0.2365], ["N", 0.0, 0.8333, 0.2365], ["N", 1.0, 0.3333, 0.2365], ["H", 0.3333, 1.0, 0.2583], ["H", 0.1667, 0.1667, 0.2583], ["H", 0.3333, 0.5, 0.2583], ["H", 0.5, 0.8333, 0.2583], ["H", 0.6667, 0.6667, 0.2583], ["H", 0.6667, 0.1667, 0.2583], ["H", 0.8333, 0.5, 0.2583], ["H", 0.0, 0.8333, 0.2583], ["H", 1.0, 0.3333, 0.2583], ["Sn", 0.9726, 0.6444, 0.7349], ["Sn", 0.3571, 0.7939, 0.7234], ["Al", 0.58, 0.1517, 0.8925], ["O", 0.6804, 0.875, 0.8035], ["O", 0.6386, 0.6514, 0.738], ["O", 0.0557, 0.7138, 0.7758], ["O", 0.6646, 0.3368, 0.8236], ["O", 0.177, 0.0991, 0.7411], ["O", 0.4846, 0.3244, 0.7309], ["O", 0.5199, 0.0305, 0.9623], ["O", 0.8412, 0.1782, 0.9588], ["O", 0.0206, 0.1581, 0.8171], ["O", 0.7252, 0.6032, 0.8538], ["Al", 0.1719, 0.1436, 0.9437], ["Al", 0.1504, 0.9037, 0.7567], ["Al", 0.8518, 0.6885, 0.8259], ["Sn", 0.6287, 0.1374, 0.8298], ["O", 0.7864, 0.1305, 0.8107], ["O", 0.3535, 0.8642, 0.6828], ["O", 0.8688, 0.8492, 0.8343], ["Sn", 0.2765, 0.0839, 0.8884], ["O", 0.7458, 0.3111, 0.6875], ["Sn", 0.0918, 0.4027, 0.7297], ["O", 0.2904, 0.1592, 0.8498], ["Sn", 0.5285, 0.6936, 0.9338], ["O", 0.5269, 0.5514, 0.9597], ["O", 0.1202, 0.4701, 0.7728], ["O", 0.5014, 0.0199, 0.6397], ["Sn", 0.0635, 0.438, 0.8747], ["O", 0.5008, 0.8132, 0.8493], ["O", 0.2326, 0.5914, 0.7049], ["O", 0.4253, 0.0888, 0.9143], ["O", 0.1248, 0.0021, 0.9167], ["O", 0.1336, 0.0002, 0.6841], ["Al", 0.4465, 0.0623, 0.7739], ["Sn", 0.5113, 0.8525, 0.6626], ["Sn", 0.7859, 0.8049, 0.8751], ["O", 0.3331, 0.165, 0.6398], ["O", 0.1705, 0.8096, 0.9616], ["O", 0.6521, 0.3363, 0.6403], ["O", 0.9998, 0.68, 0.8351], ["Sn", 0.3033, 1.0, 0.6661], ["O", 0.4544, 0.5632, 0.9013], ["O", 0.8475, 0.687, 0.9583], ["O", 0.1847, 0.8085, 0.7292], ["O", 0.6351, 0.8215, 0.6388], ["Sn", 0.7126, 0.7476, 0.7772], ["O", 0.0763, 0.693, 0.9146], ["O", 0.1586, 0.3382, 0.6409], ["O", 0.5897, 0.2404, 0.7712], ["O", 0.2167, 0.8857, 0.8734], ["Al", 0.8487, 0.9957, 0.8207], ["Sn", 0.324, 0.5221, 0.7776], ["O", 0.1465, 0.8541, 0.6412], ["O", 0.8204, 0.0072, 0.8619], ["O", 0.1796, 0.6453, 0.8665], ["O", 0.9472, 0.087, 0.7029], ["O", 0.934, 0.7726, 0.891], ["O", 0.8086, 0.2002, 0.6387], ["O", 0.7896, 0.8051, 0.6855], ["O", 0.7505, 0.9275, 0.7348], ["O", 0.6469, 0.8723, 0.9603], ["Sn", 0.7281, 0.4293, 0.8637], ["O", 0.7465, 0.2207, 0.8659], ["O", 0.966, 0.4734, 0.7228], ["O", 0.3993, 0.7293, 0.7603], ["O", 0.0673, 0.3344, 0.6889], ["O", 0.4864, 0.0453, 0.8622], ["O", 0.001, 0.5092, 0.6446], ["Sn", 0.8204, 0.4951, 0.6673], ["Sn", 0.969, 0.0215, 0.7438], ["Sn", 0.9583, 0.8321, 0.6671], ["O", 0.3886, 0.7819, 0.9141], ["O", 0.8874, 0.4267, 0.789], ["Sn", 0.4735, 0.3368, 0.6648], ["O", 0.9202, 0.5041, 0.878], ["Sn", 0.0767, 0.5968, 0.8062], ["O", 0.3508, 0.6598, 0.962], ["O", 0.7563, 0.4879, 0.7456], ["O", 0.9437, 0.6644, 0.6913], ["O", 0.1308, 0.2773, 0.9584], ["Al", 0.3031, 0.2655, 0.7285], ["O", 0.0367, 0.4164, 0.8301], ["O", 0.6674, 0.0714, 0.9107], ["O", 0.2785, 0.6424, 0.8101], ["O", 0.2956, 0.3541, 0.7984], ["O", 0.3223, 0.1565, 0.9626], ["O", 0.9534, 0.2594, 0.9026], ["O", 0.5841, 0.312, 0.8894], ["Al", 0.6724, 0.0361, 0.9475], ["O", 0.6251, 0.3061, 0.9593], ["O", 0.4796, 0.1667, 0.6846], ["Al", 0.7788, 0.0738, 0.7114], ["Sn", 0.3645, 0.8255, 0.8741], ["O", 0.9003, 0.9323, 0.7828], ["Al", 0.6266, 0.495, 0.7256], ["Al", 0.6674, 0.1753, 0.6596], ["O", 0.6591, 0.0374, 0.6831], ["Sn", 0.2103, 0.264, 0.8338], ["O", 0.2685, 0.2511, 0.9116], ["Al", 0.7227, 0.4142, 0.784], ["Al", 0.2958, 0.4164, 0.9021], ["O", 0.5134, 0.7665, 0.701], ["Sn", 0.2045, 0.6625, 0.9384], ["O", 0.4691, 0.475, 0.64], ["Al", 0.6733, 0.7809, 0.7114], ["O", 0.7632, 0.1869, 0.7342], ["O", 0.1695, 0.4712, 0.9153], ["O", 0.8482, 0.6593, 0.6402], ["O", 0.4993, 0.991, 0.802], ["O", 0.6404, 0.4876, 0.6879], ["Sn", 0.9592, 0.2861, 0.794], ["O", 0.9733, 0.8345, 0.7406], ["O", 0.027, 0.9923, 0.9618], ["Sn", 0.6078, 0.2154, 0.7246], ["O", 0.6994, 0.8223, 0.9093], ["O", 0.9889, 0.0119, 0.6418], ["O", 0.9942, 0.2163, 0.7556], ["Sn", 0.0964, 0.174, 0.6714], ["Al", 0.011, 0.323, 0.9408], ["Sn", 0.0111, 0.8159, 0.9365], ["O", 0.2936, 0.2812, 0.6898], ["O", 0.281, 0.4087, 0.7399], ["O", 0.2107, 0.3784, 0.8668], ["Al", 0.0512, 0.7079, 0.8762], ["O", 0.0371, 0.4811, 0.9593], ["O", 0.3257, 0.6674, 0.642], ["Sn", 0.1684, 0.51, 0.6649], ["O", 0.5148, 0.6289, 0.7938], ["O", 0.2759, 0.0003, 0.7812], ["Sn", 0.4768, 0.7964, 0.8072], ["Al", 0.4736, 0.1583, 0.9495], ["O", 0.4637, 0.0115, 0.738], ["O", 0.7606, 0.603, 0.7944], ["Al", 0.8066, 0.1213, 0.8858]]}, "structure_after_r2scan": {"lattice_angstrom": [[9.567, 5.524, 0.0], [-9.567, 5.524, 0.0], [0.0, 0.0, 46.641]], "sites_fractional": [["Ga", 0.998, 0.4977, 0.6033], ["Ga", 0.1612, 0.8331, 0.602], ["Ga", 0.9963, 0.0029, 0.602], ["Ga", 0.1665, 0.3338, 0.6011], ["Ga", 0.332, 0.6664, 0.6016], ["Ga", 0.332, 0.1666, 0.6002], ["Ga", 0.4972, 0.4992, 0.6025], ["Ga", 0.6636, 0.8336, 0.6011], ["Ga", 0.499, 0.0028, 0.5996], ["Ga", 0.6633, 0.3322, 0.6002], ["Ga", 0.8307, 0.6649, 0.6011], ["Ga", 0.8292, 0.1689, 0.6023], ["N", 0.1631, 0.6662, 0.5891], ["N", 0.3288, 0.9979, 0.5877], ["N", 0.1647, 0.1666, 0.588], ["N", 0.3321, 0.5012, 0.5878], ["N", 0.4952, 0.8334, 0.5875], ["N", 0.4978, 0.3333, 0.5872], ["N", 0.6647, 0.6654, 0.5882], ["N", 0.831, 0.0023, 0.5881], ["N", 0.6629, 0.1676, 0.5864], ["N", 0.8333, 0.4985, 0.5883], ["N", 0.9959, 0.835, 0.5883], ["N", 1.0, 0.3348, 0.5882], ["Ga", 0.166, 0.6664, 0.5466], ["Ga", 0.3327, 0.9995, 0.5458], ["Ga", 0.1661, 0.1667, 0.5459], ["Ga", 0.3334, 0.5002, 0.546], ["Ga", 0.4992, 0.8331, 0.5457], ["Ga", 0.4999, 0.3337, 0.5457], ["Ga", 0.6662, 0.6662, 0.5462], ["Ga", 0.8331, 0.0007, 0.5463], ["Ga", 0.6666, 0.1669, 0.5453], ["Ga", 0.8339, 0.4998, 0.5461], ["Ga", 0.9995, 0.8339, 0.5462], ["Ga", 0.9998, 0.3337, 0.5463], ["N", 0.0, 0.5, 0.5322], ["N", 0.1667, 0.8333, 0.5322], ["N", 0.0, 0.0, 0.5322], ["N", 0.1667, 0.3333, 0.5322], ["N", 0.3333, 0.6667, 0.5322], ["N", 0.3333, 0.1667, 0.5322], ["N", 0.5, 0.5, 0.5322], ["N", 0.6667, 0.8333, 0.5322], ["N", 0.5, 0.0, 0.5322], ["N", 0.6667, 0.3333, 0.5322], ["N", 0.8333, 0.6667, 0.5322], ["N", 0.8333, 0.1667, 0.5322], ["Ga", 0.0, 0.5, 0.4902], ["Ga", 0.1667, 0.8333, 0.4902], ["Ga", 0.0, 0.0, 0.4902], ["Ga", 0.1667, 0.3333, 0.4902], ["Ga", 0.3333, 0.6667, 0.4902], ["Ga", 0.3333, 0.1667, 0.4902], ["Ga", 0.5, 0.5, 0.4902], ["Ga", 0.6667, 0.8333, 0.4902], ["Ga", 0.5, 0.0, 0.4902], ["Ga", 0.6667, 0.3333, 0.4902], ["Ga", 0.8333, 0.6667, 0.4902], ["Ga", 0.8333, 0.1667, 0.4902], ["N", 0.1667, 0.6667, 0.4765], ["N", 0.3333, 1.0, 0.4765], ["N", 0.1667, 0.1667, 0.4765], ["N", 0.3333, 0.5, 0.4765], ["N", 0.5, 0.8333, 0.4765], ["N", 0.5, 0.3333, 0.4765], ["N", 0.6667, 0.6667, 0.4765], ["N", 0.8333, 1.0, 0.4765], ["N", 0.6667, 0.1667, 0.4765], ["N", 0.8333, 0.5, 0.4765], ["N", 0.0, 0.8333, 0.4765], ["N", 1.0, 0.3333, 0.4765], ["Ga", 0.1667, 0.6667, 0.4345], ["Ga", 0.3333, 1.0, 0.4345], ["Ga", 0.1667, 0.1667, 0.4345], ["Ga", 0.3333, 0.5, 0.4345], ["Ga", 0.5, 0.8333, 0.4345], ["Ga", 0.5, 0.3333, 0.4345], ["Ga", 0.6667, 0.6667, 0.4345], ["Ga", 0.8333, 1.0, 0.4345], ["Ga", 0.6667, 0.1667, 0.4345], ["Ga", 0.8333, 0.5, 0.4345], ["Ga", 0.0, 0.8333, 0.4345], ["Ga", 1.0, 0.3333, 0.4345], ["N", 0.0, 0.5, 0.4208], ["N", 0.1667, 0.8333, 0.4208], ["N", 0.0, 0.0, 0.4208], ["N", 0.1667, 0.3333, 0.4208], ["N", 0.3333, 0.6667, 0.4208], ["N", 0.3333, 0.1667, 0.4208], ["N", 0.5, 0.5, 0.4208], ["N", 0.6667, 0.8333, 0.4208], ["N", 0.5, 0.0, 0.4208], ["N", 0.6667, 0.3333, 0.4208], ["N", 0.8333, 0.6667, 0.4208], ["N", 0.8333, 0.1667, 0.4208], ["Ga", 0.0, 0.5, 0.3788], ["Ga", 0.1667, 0.8333, 0.3788], ["Ga", 0.0, 0.0, 0.3788], ["Ga", 0.1667, 0.3333, 0.3788], ["Ga", 0.3333, 0.6667, 0.3788], ["Ga", 0.3333, 0.1667, 0.3788], ["Ga", 0.5, 0.5, 0.3788], ["Ga", 0.6667, 0.8333, 0.3788], ["Ga", 0.5, 0.0, 0.3788], ["Ga", 0.6667, 0.3333, 0.3788], ["Ga", 0.8333, 0.6667, 0.3788], ["Ga", 0.8333, 0.1667, 0.3788], ["N", 0.1667, 0.6667, 0.3651], ["N", 0.3333, 1.0, 0.3651], ["N", 0.1667, 0.1667, 0.3651], ["N", 0.3333, 0.5, 0.3651], ["N", 0.5, 0.8333, 0.3651], ["N", 0.5, 0.3333, 0.3651], ["N", 0.6667, 0.6667, 0.3651], ["N", 0.8333, 1.0, 0.3651], ["N", 0.6667, 0.1667, 0.3651], ["N", 0.8333, 0.5, 0.3651], ["N", 0.0, 0.8333, 0.3651], ["N", 1.0, 0.3333, 0.3651], ["H", 0.3333, 1.0, 0.3432], ["H", 0.1667, 0.1667, 0.3432], ["H", 0.3333, 0.5, 0.3432], ["H", 0.5, 0.8333, 0.3432], ["H", 0.6667, 0.6667, 0.3432], ["H", 0.6667, 0.1667, 0.3432], ["H", 0.8333, 0.5, 0.3432], ["H", 0.0, 0.8333, 0.3432], ["H", 1.0, 0.3333, 0.3432], ["Ga", 0.0039, 0.4982, 0.9989], ["Ga", 0.1704, 0.8317, 0.0012], ["Ga", 0.0021, 0.9955, 0.0007], ["Ga", 0.1669, 0.3279, 0.9991], ["Ga", 0.3379, 0.6636, 0.002], ["Ga", 0.3345, 0.1688, 0.003], ["Ga", 0.5065, 0.5066, 0.9977], ["Ga", 0.6684, 0.8359, 0.9997], ["Ga", 0.503, 0.0005, 0.0023], ["Ga", 0.6663, 0.3331, 0.9974], ["Ga", 0.8375, 0.6691, 0.9976], ["Ga", 0.8388, 0.1702, 0.0004], ["N", 0.1692, 0.6634, 0.0139], ["N", 0.336, 0.0003, 0.0145], ["N", 0.1662, 0.165, 0.0146], ["N", 0.3333, 0.4938, 0.0133], ["N", 0.5019, 0.8332, 0.0147], ["N", 0.5031, 0.3386, 0.0135], ["N", 0.6734, 0.6724, 0.0132], ["N", 0.8365, 0.0013, 0.0131], ["N", 0.672, 0.1691, 0.0141], ["N", 0.8359, 0.4992, 0.0114], ["N", 0.0034, 0.8307, 0.0143], ["N", 0.0043, 0.3335, 0.0136], ["Ga", 0.1665, 0.6657, 0.0557], ["Ga", 0.3334, 0.9997, 0.0562], ["Ga", 0.1662, 0.1668, 0.056], ["Ga", 0.3335, 0.4981, 0.0552], ["Ga", 0.5006, 0.8334, 0.0562], ["Ga", 0.5016, 0.3355, 0.0552], ["Ga", 0.6679, 0.6674, 0.0549], ["Ga", 0.8335, 0.0, 0.0553], ["Ga", 0.668, 0.1682, 0.0556], ["Ga", 0.8334, 0.5, 0.0542], ["Ga", 0.9996, 0.8323, 0.0556], ["Ga", 0.0009, 0.3336, 0.0555], ["N", 0.0, 0.5, 0.0694], ["N", 0.1667, 0.8333, 0.0694], ["N", 0.0, 0.0, 0.0694], ["N", 0.1667, 0.3333, 0.0694], ["N", 0.3333, 0.6667, 0.0694], ["N", 0.3333, 0.1667, 0.0694], ["N", 0.5, 0.5, 0.0694], ["N", 0.6667, 0.8333, 0.0694], ["N", 0.5, 0.0, 0.0694], ["N", 0.6667, 0.3333, 0.0694], ["N", 0.8333, 0.6667, 0.0694], ["N", 0.8333, 0.1667, 0.0694], ["Ga", 0.0, 0.5, 0.1114], ["Ga", 0.1667, 0.8333, 0.1114], ["Ga", 0.0, 0.0, 0.1114], ["Ga", 0.1667, 0.3333, 0.1114], ["Ga", 0.3333, 0.6667, 0.1114], ["Ga", 0.3333, 0.1667, 0.1114], ["Ga", 0.5, 0.5, 0.1114], ["Ga", 0.6667, 0.8333, 0.1114], ["Ga", 0.5, 0.0, 0.1114], ["Ga", 0.6667, 0.3333, 0.1114], ["Ga", 0.8333, 0.6667, 0.1114], ["Ga", 0.8333, 0.1667, 0.1114], ["N", 0.1667, 0.6667, 0.1251], ["N", 0.3333, 1.0, 0.1251], ["N", 0.1667, 0.1667, 0.1251], ["N", 0.3333, 0.5, 0.1251], ["N", 0.5, 0.8333, 0.1251], ["N", 0.5, 0.3333, 0.1251], ["N", 0.6667, 0.6667, 0.1251], ["N", 0.8333, 1.0, 0.1251], ["N", 0.6667, 0.1667, 0.1251], ["N", 0.8333, 0.5, 0.1251], ["N", 0.0, 0.8333, 0.1251], ["N", 1.0, 0.3333, 0.1251], ["Ga", 0.1667, 0.6667, 0.1671], ["Ga", 0.3333, 1.0, 0.1671], ["Ga", 0.1667, 0.1667, 0.1671], ["Ga", 0.3333, 0.5, 0.1671], ["Ga", 0.5, 0.8333, 0.1671], ["Ga", 0.5, 0.3333, 0.1671], ["Ga", 0.6667, 0.6667, 0.1671], ["Ga", 0.8333, 1.0, 0.1671], ["Ga", 0.6667, 0.1667, 0.1671], ["Ga", 0.8333, 0.5, 0.1671], ["Ga", 0.0, 0.8333, 0.1671], ["Ga", 1.0, 0.3333, 0.1671], ["N", 0.0, 0.5, 0.1808], ["N", 0.1667, 0.8333, 0.1808], ["N", 0.0, 0.0, 0.1808], ["N", 0.1667, 0.3333, 0.1808], ["N", 0.3333, 0.6667, 0.1808], ["N", 0.3333, 0.1667, 0.1808], ["N", 0.5, 0.5, 0.1808], ["N", 0.6667, 0.8333, 0.1808], ["N", 0.5, 0.0, 0.1808], ["N", 0.6667, 0.3333, 0.1808], ["N", 0.8333, 0.6667, 0.1808], ["N", 0.8333, 0.1667, 0.1808], ["Ga", 0.0, 0.5, 0.2227], ["Ga", 0.1667, 0.8333, 0.2227], ["Ga", 0.0, 0.0, 0.2227], ["Ga", 0.1667, 0.3333, 0.2227], ["Ga", 0.3333, 0.6667, 0.2227], ["Ga", 0.3333, 0.1667, 0.2227], ["Ga", 0.5, 0.5, 0.2227], ["Ga", 0.6667, 0.8333, 0.2227], ["Ga", 0.5, 0.0, 0.2227], ["Ga", 0.6667, 0.3333, 0.2227], ["Ga", 0.8333, 0.6667, 0.2227], ["Ga", 0.8333, 0.1667, 0.2227], ["N", 0.1667, 0.6667, 0.2365], ["N", 0.3333, 1.0, 0.2365], ["N", 0.1667, 0.1667, 0.2365], ["N", 0.3333, 0.5, 0.2365], ["N", 0.5, 0.8333, 0.2365], ["N", 0.5, 0.3333, 0.2365], ["N", 0.6667, 0.6667, 0.2365], ["N", 0.8333, 1.0, 0.2365], ["N", 0.6667, 0.1667, 0.2365], ["N", 0.8333, 0.5, 0.2365], ["N", 0.0, 0.8333, 0.2365], ["N", 1.0, 0.3333, 0.2365], ["H", 0.3333, 1.0, 0.2583], ["H", 0.1667, 0.1667, 0.2583], ["H", 0.3333, 0.5, 0.2583], ["H", 0.5, 0.8333, 0.2583], ["H", 0.6667, 0.6667, 0.2583], ["H", 0.6667, 0.1667, 0.2583], ["H", 0.8333, 0.5, 0.2583], ["H", 0.0, 0.8333, 0.2583], ["H", 1.0, 0.3333, 0.2583], ["Sn", 0.9815, 0.6428, 0.7353], ["Sn", 0.3651, 0.7905, 0.7233], ["Al", 0.5853, 0.1532, 0.8924], ["O", 0.6902, 0.8775, 0.8044], ["O", 0.6431, 0.648, 0.7382], ["O", 0.0636, 0.7131, 0.7765], ["O", 0.6709, 0.3394, 0.8238], ["O", 0.1867, 0.0991, 0.7419], ["O", 0.4941, 0.3217, 0.7315], ["O", 0.5201, 0.0283, 0.9625], ["O", 0.8422, 0.1783, 0.9592], ["O", 0.0296, 0.1596, 0.8177], ["O", 0.7321, 0.6045, 0.854], ["Al", 0.1738, 0.1427, 0.9442], ["Al", 0.1592, 0.9, 0.7576], ["Al", 0.8594, 0.6908, 0.826], ["Sn", 0.6359, 0.1409, 0.8297], ["O", 0.7958, 0.133, 0.8119], ["O", 0.3592, 0.8617, 0.6832], ["O", 0.8776, 0.8515, 0.8349], ["Sn", 0.2792, 0.0838, 0.8889], ["O", 0.7544, 0.3102, 0.6882], ["Sn", 0.1026, 0.4013, 0.7301], ["O", 0.2957, 0.1606, 0.8506], ["Sn", 0.5301, 0.6934, 0.9346], ["O", 0.5275, 0.5502, 0.9602], ["O", 0.13, 0.4691, 0.7736], ["O", 0.5038, 0.0177, 0.6401], ["Sn", 0.0702, 0.4396, 0.875], ["O", 0.5067, 0.8095, 0.8506], ["O", 0.2392, 0.588, 0.7049], ["O", 0.4307, 0.0915, 0.9142], ["O", 0.1283, 0.0012, 0.9172], ["O", 0.143, 0.9974, 0.6849], ["Al", 0.4554, 0.0601, 0.7739], ["Sn", 0.5163, 0.8506, 0.6626], ["Sn", 0.7899, 0.8044, 0.8754], ["O", 0.338, 0.164, 0.6403], ["O", 0.1708, 0.8076, 0.9619], ["O", 0.6567, 0.3347, 0.6409], ["O", 0.0063, 0.6805, 0.8354], ["Sn", 0.3121, 0.9987, 0.6658], ["O", 0.4562, 0.5633, 0.9021], ["O", 0.8511, 0.6844, 0.9586], ["O", 0.1935, 0.8045, 0.7302], ["O", 0.644, 0.8252, 0.6393], ["Sn", 0.7211, 0.7511, 0.777], ["O", 0.0795, 0.6929, 0.9146], ["O", 0.1657, 0.335, 0.6411], ["O", 0.5991, 0.2385, 0.7717], ["O", 0.2228, 0.8871, 0.8738], ["Al", 0.858, 0.9981, 0.8215], ["Sn", 0.3345, 0.5252, 0.7778], ["O", 0.1533, 0.8507, 0.6416], ["O", 0.8282, 0.0084, 0.8628], ["O", 0.1861, 0.6467, 0.8669], ["O", 0.9552, 0.0847, 0.7032], ["O", 0.9386, 0.7733, 0.8912], ["O", 0.8106, 0.196, 0.6391], ["O", 0.8014, 0.8021, 0.6862], ["O", 0.7572, 0.9229, 0.7348], ["O", 0.65, 0.8728, 0.9605], ["Sn", 0.7354, 0.4313, 0.8639], ["O", 0.7517, 0.2218, 0.8661], ["O", 0.9733, 0.4688, 0.7253], ["O", 0.4083, 0.7271, 0.7601], ["O", 0.0765, 0.3313, 0.6895], ["O", 0.4934, 0.0453, 0.8621], ["O", 0.0058, 0.5049, 0.645], ["Sn", 0.8274, 0.4929, 0.6673], ["Sn", 0.9787, 0.0202, 0.7438], ["Sn", 0.969, 0.8289, 0.6671], ["O", 0.3922, 0.7838, 0.9147], ["O", 0.8943, 0.4266, 0.79], ["Sn", 0.4813, 0.3361, 0.6648], ["O", 0.9269, 0.5053, 0.8782], ["Sn", 0.084, 0.5959, 0.8068], ["O", 0.353, 0.6613, 0.9625], ["O", 0.7653, 0.4894, 0.7461], ["O", 0.9535, 0.6605, 0.6917], ["O", 0.1316, 0.2755, 0.9588], ["Al", 0.3131, 0.2643, 0.729], ["O", 0.045, 0.4167, 0.8305], ["O", 0.6713, 0.0726, 0.9109], ["O", 0.2875, 0.647, 0.8104], ["O", 0.3107, 0.3622, 0.8], ["O", 0.3242, 0.1551, 0.963], ["O", 0.9569, 0.2606, 0.9032], ["O", 0.5919, 0.315, 0.8897], ["Al", 0.6738, 0.0361, 0.9478], ["O", 0.6271, 0.3045, 0.9597], ["O", 0.4888, 0.165, 0.6847], ["Al", 0.7861, 0.0703, 0.7115], ["Sn", 0.3708, 0.8268, 0.8746], ["O", 0.9086, 0.9343, 0.7829], ["Al", 0.6345, 0.4929, 0.7259], ["Al", 0.671, 0.1736, 0.6602], ["O", 0.6631, 0.0354, 0.6839], ["Sn", 0.2187, 0.267, 0.8342], ["O", 0.2713, 0.2504, 0.9123], ["Al", 0.7304, 0.4148, 0.784], ["Al", 0.2985, 0.4157, 0.903], ["O", 0.5212, 0.7641, 0.7007], ["Sn", 0.2063, 0.6618, 0.9388], ["O", 0.4787, 0.4776, 0.6409], ["Al", 0.6803, 0.7764, 0.711], ["O", 0.769, 0.181, 0.7349], ["O", 0.173, 0.4721, 0.9156], ["O", 0.8546, 0.6568, 0.6405], ["O", 0.5079, 0.9901, 0.8025], ["O", 0.6477, 0.4852, 0.6884], ["Sn", 0.9669, 0.2862, 0.7941], ["O", 0.9831, 0.8335, 0.7413], ["O", 0.0291, 0.9911, 0.9621], ["Sn", 0.6158, 0.2117, 0.7246], ["O", 0.7019, 0.8191, 0.9095], ["O", 0.9968, 0.0093, 0.6424], ["O", 0.004, 0.2153, 0.7561], ["Sn", 0.1056, 0.1709, 0.6715], ["Al", 0.0122, 0.3219, 0.9413], ["Sn", 0.0133, 0.8142, 0.9367], ["O", 0.3024, 0.2789, 0.6903], ["O", 0.2917, 0.4076, 0.7406], ["O", 0.2148, 0.3769, 0.8676], ["Al", 0.0573, 0.7095, 0.8763], ["O", 0.0397, 0.4805, 0.9597], ["O", 0.3313, 0.6648, 0.6424], ["Sn", 0.1739, 0.5055, 0.6648], ["O", 0.5247, 0.6321, 0.7944], ["O", 0.2853, 0.9991, 0.7817], ["Sn", 0.4869, 0.7968, 0.8084], ["Al", 0.4756, 0.1573, 0.9498], ["O", 0.4719, 0.0088, 0.7382], ["O", 0.7674, 0.6055, 0.7946], ["Al", 0.8115, 0.1223, 0.8863]]}, "definitions": "The barrier for holes is the channel's valence edge less the insulator's, and that for electrons is the insulator's conduction edge less the channel's. By our own rule, the glass's valence edge passes over one filled level for every 20 anions, which in oxides usually puts it 0.2 to 0.7 eV under the highest, and with nitrogen can put it further. Its conduction edge passes over up to as many empty levels that are spread over fewer than ten atoms.", "run_times": ["r²SCAN and HSE06 on the channel's crystal (4 atoms): 11 s on 16 vCPUs (Intel Xeon).", "melt, quench and vibrations of the glass with PET-MAD, 6 runs (112 atoms): 1,920 to 2,768 s each on 4 vCPUs (AMD EPYC).", "r²SCAN relaxation of the glass in the DFT code, 6 runs (112 atoms): 139 to 294 s each on 16 vCPUs (AMD EPYC, Intel Xeon).", "levels of the glass in the DFT code, once with HSE06 and twice with dielectric-dependent PBE0, 6 runs (112 atoms): 239 to 422 s each on 16 vCPUs (AMD EPYC, Intel Xeon).", "melt and quench of the insulator on the channel with PET-MAD, 10 runs (303 atoms): 1,075 to 1,761 s each on 16 vCPUs (AMD EPYC).", "r²SCAN relaxation of the stack in the DFT code, 10 runs (393 atoms): 393 to 1,209 s each on 16 vCPUs (Intel Xeon)."]}